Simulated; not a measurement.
{"formula": "C14H14Cl2N4Zn", "space_group": "P2_1", "property": "point defect", "of": {"defect": "Br on Cl's site", "site": ["Cl", "2a", 0.3943, 0.0206, 0.1349]}, "method": {"name": "HSE06 supercell at one k-point, with the atoms held where r²SCAN+rVV10 left them after a search in PBEsol, and corrected for its size", "program": "VASP 6.6.1, with our DFT code for the band gap and the permittivities, and pydefect 0.10.1 for the correction"}, "notes": ["Charges from +2 to −2 were calculated, in a supercell of 140 atoms whose images lie 11.0 Å apart. There, at one mean-value k-point, away from Γ, VASP relaxed 16 defect structures with PBEsol, and then, with r²SCAN+rVV10, the best at each charge that the defect held. A relaxation stops, often at its first step in the second functional, once it is predicted to gain under 4 meV more in the first or 8 meV in the second, and that gain is counted. One that runs out of steps may have up to 50 meV left. The size correction (after Kumagai and Oba) uses a static permittivity of 3.5 to 4.1 by axis. Of two sites it is on the one that is lowest at a charge of 0, by 0.03 eV in PBEsol. Its other charges were started only there, and on another site its levels may differ.", "VASP then ran HSE06 on one of the defect's structures and on the perfect cell, with the atoms held. Those are the states that were stable in r²SCAN or might become so, and the hybrid hasn't tested any other charge. The valence-band top is the perfect cell's highest level, moved by r²SCAN's step from its k-point to the true top, and the gap of 5.3 eV is HSE06's by our DFT code.", "An electron that might trap itself beside it wasn't sought. Only the nearest neighbours are listed, so longer bonds may be left out.", "The remaining notes are on the crystal's structure and ground state.", "The gap in r²SCAN+rVV10 is typically 20 to 30% too narrow, by our tests."], "caution": "Some of these results are doubtful; see the notes after them.", "values": {"host_band_gap_eV": 5.28, "stable_charges": [0], "transition_levels": []}, "structure": {"cell": {"a": 7.494, "b": 10.89, "c": 8.915, "beta": 96.53}, "sites": [["Zn", "2a", 0.1918, -0.0004, 0.2996], ["C", "2a", 0.0547, 0.279, 0.7532], ["C", "2a", 0.1445, 0.4775, 0.231], ["C", "2a", 0.1459, 0.5524, 0.9638], ["C", "2a", 0.1966, 0.489, 0.3849], ["C", "2a", 0.1981, 0.2351, 0.8521], ["C", "2a", 0.2101, 0.5586, 0.1296], ["C", "2a", 0.2469, 0.3323, 0.9476], ["C", "2a", 0.2565, 0.9563, 0.6284], ["C", "2a", 0.3122, 0.5824, 0.439], ["C", "2a", 0.3273, 0.6519, 0.1844], ["C", "2a", 0.3567, 0.8917, 0.7437], ["C", "2a", 0.3773, 0.6649, 0.3389], ["C", "2a", 0.4642, 0.814, 0.6701], ["C", "2a", 0.4993, 0.7681, 0.3993], ["N", "2a", 0.0173, 0.3952, 0.7871], ["N", "2a", 0.1361, 0.4266, 0.9069], ["N", "2a", 0.2977, 0.9198, 0.4933], ["N", "2a", 0.4265, 0.8333, 0.521], ["H", "2a", 0.0234, 0.7336, 0.3399], ["H", "2a", 0.0103, 0.5907, 0.9422], ["H", "2a", 0.0536, 0.404, 0.1908], ["H", "2a", 0.1459, 0.4246, 0.4624], ["H", "2a", 0.1576, 0.0275, 0.6334], ["H", "2a", 0.2329, 0.6058, 0.898], ["H", "2a", 0.2588, 0.1453, 0.8568], ["H", "2a", 0.3498, 0.5916, 0.5597], ["H", "2a", 0.353, 0.9025, 0.8636], ["H", "2a", 0.3508, 0.3415, 0.0406], ["H", "2a", 0.3772, 0.7167, 0.1064], ["H", "2a", 0.3694, 0.2335, 0.5529], ["H", "2a", 0.4352, 0.2473, 0.2887], ["H", "2a", 0.4805, 0.3343, 0.689], ["Cl", "2a", 0.0778, 0.1775, 0.3696], ["Cl", "2a", 0.3943, 0.0206, 0.1349]], "relaxed_in": "r²SCAN+rVV10", "starting_structure": "a measured one from the Crystallography Open Database"}, "ground_state": {"method": "r²SCAN+rVV10", "program": "our DFT code", "energy_above_hull_meV_per_atom": 222, "magnetic_order": "none"}, "notes_on_the_results": {"notes": ["The defect is neutral at every Fermi level, with no level found in the gap. No positive state was found to be stable in the gap. No negative state was found to be stable in the gap.", "Counting from the valence-band top, the study from r²SCAN+rVV10's energies, in the same gap, has no level in the gap.", "At a charge of 0, it has 1 Zn at 2.38 Å and 3 H at 2.72 to 2.82 Å, where Cl had 1 Zn at 2.24 Å and 3 H at 2.67 to 2.82 Å.", "HSE06 often makes so wide a gap too narrow, by a few tenths of an eV or, in the widest, by over 2 eV, so levels may lie further from one edge or both than is given, and one just inside the true gap may be missed."], "on_the_method": {"known_error": "This sort of defect wasn't checked systematically, but donors' levels deeper than 0.1 eV were 0.3 eV from measured ones on average, and anion vacancies' 0.5 eV."}}, "run_times": {"this_property": ["Our DFT code, r²SCAN single point, 2 runs (70 atoms): 16 s (16 k-points) and 32 s (60 k-points) on 16 vCPUs (AMD EPYC).", "Our DFT code, r²SCAN single point with band energies, 3 runs (70 atoms, 16 k-points): from 22 s (bands at 17 k-points) to 91 s (bands at 68 k-points) on 16 vCPUs (AMD EPYC), summing to 2.5 min.", "Our DFT code, HSE06 single point with band energies (70 atoms, 8 k-points, bands at 2 k-points): 3.0 min on 32 vCPUs (Intel Xeon).", "Our DFT code, r²SCAN single point with band energies (70 atoms, 36 k-points, bands at 4 k-points): 28 s on 16 vCPUs (Intel Xeon).", "Our DFT code, r²SCAN DFPT Γ-point phonons, permittivity and Born charges with their ground state (70 atoms, 16 k-points, further k-points of its own for the field's response): 6.4 min on 16 vCPUs (Intel Xeon).", "pydefect, finite-size charge corrections, 12 runs: 2 to 3 s each on 4 vCPUs (AMD EPYC), summing to 26 s.", "Its runs, timed or not, include those on the perfect crystal, and the semilocal search for the defect's structures."]}}